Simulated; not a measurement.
{"formula": "GaBr2", "space_group": "R3c", "property": "electric field gradients and quadrupole couplings", "method": {"name": "r²SCAN+rVV10", "program": "dft", "known_error": "In our tests on 74 crystals, 83 quadrupole couplings of various elements lay typically 10% from the measured ones, and within 25% four times in five, though small ones can be far off."}, "notes": ["The gradients are for atoms at rest. Vzz is the tensor's principal value of largest size. A coupling is the size of eQVzz/h, for the isotope's tabulated quadrupole moment Q (Stone, IAEA, INDC(NDS)-0833, 2021). A site's number counts its element's sites in the structure's order.", "The remaining notes are on the crystal's structure and ground state.", "A real form can lie above another if it is made at high pressure or temperature. DFT can also misrank two forms, as r²SCAN puts rutile above anatase, and hcp Co above bcc.", "The gap of a halide in r²SCAN+rVV10 is typically 25 to 35% too narrow, by our tests."], "caution": "The crystal's structure or ground state is in some doubt; see the notes after the results.", "structure": {"cell": {"a": 21.228, "c": 8.532}, "sites": [["Ga", "18b", 0.0171, 0.1998, 0], ["Ga", "18b", 0.0088, 0.2162, 0.4617], ["Br", "18b", 0.0452, 0.4926, 0.815], ["Br", "18b", 0.0493, 0.119, 0.8895], ["Br", "18b", 0.0691, 0.3943, 0.4784], ["Br", "18b", 0.202, 0.4521, 0.8298]], "relaxed_in": "r²SCAN+rVV10", "starting_structure": "a calculated one from the Materials Project"}, "values": {"sites": {"Ga1": {"Vzz_1e21_V_per_m2": -1.02, "asymmetry": 0.37, "isotope": "69Ga", "quadrupole_coupling_size_MHz": 4.23, "highest_NQR_line_MHz": 2.16}, "Ga2": {"Vzz_1e21_V_per_m2": -2.2, "asymmetry": 0.35, "isotope": "69Ga", "quadrupole_coupling_size_MHz": 9.08, "highest_NQR_line_MHz": 4.63}, "Br1": {"Vzz_1e21_V_per_m2": 33.3, "asymmetry": 0.26, "Vzz_axis": "towards a neighbouring Ga", "isotope": "79Br", "quadrupole_coupling_size_MHz": 249, "highest_NQR_line_MHz": 126}, "Br2": {"Vzz_1e21_V_per_m2": 35.8, "asymmetry": 0.42, "Vzz_axis": "towards a neighbouring Ga", "isotope": "79Br", "quadrupole_coupling_size_MHz": 267, "highest_NQR_line_MHz": 137}, "Br3": {"Vzz_1e21_V_per_m2": 37.8, "asymmetry": 0.21, "Vzz_axis": "towards a neighbouring Ga", "isotope": "79Br", "quadrupole_coupling_size_MHz": 282, "highest_NQR_line_MHz": 142}, "Br4": {"Vzz_1e21_V_per_m2": 34.0, "asymmetry": 0.53, "Vzz_axis": "towards a neighbouring Ga", "isotope": "79Br", "quadrupole_coupling_size_MHz": 254, "highest_NQR_line_MHz": 133}}}, "ground_state": {"method": "r²SCAN+rVV10", "program": "dft", "energy_above_hull_meV_per_atom": 24, "magnetic_order": "none"}, "notes_on_the_results": {"notes": ["By Löwdin's projections, Br2's p orbital along the axis of Vzz holds 1.55 electrons, and the two across it 1.86 each on average; Br3's p orbital along the axis of Vzz holds 1.54 electrons, and the two across it 1.87 each on average; Br4's p orbital along the axis of Vzz holds 1.56 electrons, and the two across it 1.86 each on average. These counts move charge from anions to cations, so they compare only between sites with like neighbours, and to about 0.03 electron. In our tests such counts followed large changes of a gradient, but not always those of about 10%.", "The remaining notes are on the crystal's structure and ground state.", "The crystal's strongest bonds, judged by their lengths, formed chains before its relaxation, and now form a three-dimensional network.", "The crystal lies 24 meV per atom above another structure of this formula, one from Alexandria in space group C2/m."]}, "run_times": {"this_property": ["r²SCAN+rVV10 single point with electric field gradients (36 atoms, 45 k-points): 35 s on 16 vCPUs (AMD EPYC).", "r²SCAN+rVV10 single point (36 atoms, 45 k-points): 70 s on 16 vCPUs (AMD EPYC).", "Together these used 28 vCPU-minutes."]}}